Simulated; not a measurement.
{"formula": "Na3Pa2TaN6", "space_group": "C2/m", "property": "effective masses", "method": {"name": "r²SCAN without spin–orbit coupling or phonons, as the bare bands' conductivity masses, averaged over each edge's carriers at 300 K", "program": "The DFT code and BoltzTraP2 26.3.1", "known_error": "We have no test on f bands, whose masses depend strongly on the functional."}, "notes": ["A carrier's mass is the harmonic mean over directions.", "The distance to the next band is the least at one k-point, among the states within 0.1 eV of the edge.", "In reality an actinide's 5f bands are much changed by spin–orbit coupling and by correlation, which are left out, so the figures for any edge that is made of them are only a rough guide.", "Coordinates of k are in the reciprocal axes of the conventional cell.", "The remaining notes are on the crystal's structure and ground state.", "Few compounds of Pa have been made, so a missing competing phase is likelier than usual.", "The gap in r²SCAN is typically 20 to 30% too narrow, by our tests.", "With spin–orbit coupling a gap in r²SCAN is usually too narrow, so it needn't be nearer the real one than the gap without."], "structure": {"cell": {"a": 5.909, "b": 10.252, "c": 5.976, "beta": 108.9}, "sites": [["Na", "2a", 0, 0, 0], ["Na", "4g", 0, 0.3435, 0], ["Pa", "4h", 0, 0.1669, 0.5], ["Ta", "2d", 0, 0.5, 0.5], ["N", "4i", 0.2461, 0, 0.6875], ["N", "8j", 0.2191, 0.3428, 0.6885]], "relaxed_in": "r²SCAN", "starting_structure": "a calculated one from the Alexandria database"}, "values": {"electron_mass_mₑ": 1.2, "electron_masses_by_direction_mₑ": {"at 9° from the normal to the bc plane": 0.83, "along b": 0.89, "at 9° from c": 10}, "electron_density_of_states_mass_mₑ": 1.9, "effective_density_of_conduction_states_at_300_K_per_cm3": 6.4e+19, "conduction_bottom_at": "Γ", "distance_to_the_next_conduction_band_eV": 0.4, "hole_mass_mₑ": 1.6, "hole_masses_by_direction_mₑ": {"along a": 0.97, "along b": 1.4, "normal to the ab plane": 6.3}, "hole_density_of_states_mass_mₑ": 5.5, "effective_density_of_valence_states_at_300_K_per_cm3": 3.2e+20, "valence_top_at": "zone-boundary point k = (0.5, 0.5, 0)", "distance_to_the_next_valence_band_eV": 0.02}, "ground_state": {"method": "r²SCAN", "program": "dft", "energy_above_hull_meV_per_atom": 31, "magnetic_order": "none"}, "run_times": {"this_property": ["r²SCAN single point with band energies, 5 runs (12 atoms, 4×4×4 k-mesh): from 6 s (bands at 94 k-points) to 12 s (bands at 290 k-points) on 16 vCPUs, summing to 42 s.", "BoltzTraP2, band interpolation and Boltzmann transport (12 atoms, 6 bands, 616 irreducible k-points): 7 s on 4 vCPUs (AMD EPYC).", "Together these used 12 vCPU-minutes."]}}